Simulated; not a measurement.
{"formula": "Zn5Te4Se", "space_group": "P3m1", "property": "Seebeck coefficient against doping and temperature", "of": {"carriers": "holes"}, "method": {"name": "Boltzmann equation at a constant relaxation time, on r²SCAN's bands with spin–orbit coupling and without rVV10", "program": "The DFT code and BoltzTraP2 26.3.1", "known_error": "In our tests on 18 doped crystals with gaps under 1 eV in r²SCAN, it missed 76 measured coefficients by 24 μV/K in the median, and nine in ten by under 100. Our checks add no k-points between the lines that a note describes, so a value can occasionally be off by several times what they show, above all where many bands cross near an edge, as in a supercell."}, "notes": ["Each mass is that of one parabolic band with as many holes and the same conductivity or Seebeck coefficient. Those are of the holes alone, and count the undoped crystal's own among them.", "While one sign of carrier conducts, the coefficient depends on how the relaxation time changes with energy, and not on its length. The second set of values has scattering in proportion to the density of states, which in doped crystals missed measurements by more, nearly always falling short, and sometimes had the wrong sign.", "Doping only moves the Fermi level in the static crystal's bands, which is crude at 10²¹ per cm³. Phonon drag and polarons are left out, and whether the crystal can be so doped or so heated isn't calculated.", "The remaining notes are on the crystal's structure and ground state.", "Without spin–orbit coupling, a narrow gap in r²SCAN+rVV10 of a compound of Sb, Te, Hg or Tl can be too wide as well as too narrow.", "With spin–orbit coupling a gap in r²SCAN+rVV10 is usually too narrow, so it needn't be nearer the real one than the gap without."], "caution": "Some of these results are doubtful; see the notes after them.", "values": {"net_doping_per_cm3": [1e+18, 1e+19, 1e+20, 1e+21], "seebeck_coefficient_microvolt_per_K": {"300 K": [334, 145, 57, null], "600 K": [439, 250, 122, null], "900 K": [471, 334, 180, 80]}, "seebeck_coefficient_with_scattering_by_density_of_states_microvolt_per_K": {"300 K": [304, 105, 7, null], "600 K": [372, 176, 32, null], "900 K": [298, 233, 73, 30]}, "seebeck_coefficient_by_axis_microvolt_per_K": {"a": {"300 K": [334, 145, 56, null], "600 K": [438, 249, 120, null], "900 K": [471, 331, 177, 79]}, "c": {"300 K": [408, 207, 268, null], "600 K": [662, 471, 272, null], "900 K": [481, 499, 285, null]}}, "conductivity_over_relaxation_time_1e18_per_ohm_m_s": {"300 K": [0.073, 0.66, 3.6, null], "600 K": [0.053, 0.5, 3.5, null], "900 K": [0.044, 0.4, 3.4, 27]}, "conductivity_over_relaxation_time_by_axis_1e18_per_ohm_m_s": {"a": {"300 K": [0.11, 0.99, 5.4, null], "600 K": [0.079, 0.74, 5.2, null], "900 K": [0.065, 0.6, 4.9, 38]}, "c": {"300 K": [0.00032, 0.0038, 0.066, null], "600 K": [0.00078, 0.0085, 0.17, null], "900 K": [0.002, 0.017, 0.23, null]}}, "undoped_seebeck_coefficient_microvolt_per_K": {"600 K": -247, "900 K": -195}, "undoped_seebeck_coefficient_with_scattering_by_density_of_states_microvolt_per_K": {"600 K": -487, "900 K": -398}, "undoped_seebeck_coefficient_by_axis_microvolt_per_K": {"a": {"600 K": -220, "900 K": -187}, "c": {"600 K": -674, "900 K": -360}}, "undoped_conductivity_over_relaxation_time_1e18_per_ohm_m_s": {"600 K": 0.00091, "900 K": 0.02}, "undoped_conductivity_over_relaxation_time_by_axis_1e18_per_ohm_m_s": {"a": {"600 K": 0.0013, "900 K": 0.028}, "c": {"600 K": 0.00016, "900 K": 0.0025}}, "undoped_carriers_of_each_sign_per_cm3": {"600 K": 5700000000000000.0, "900 K": 1.4e+17}, "fermi_level_below_the_valence_band_top_eV": {"300 K": [-0.05, 0.03, 0.17, null], "600 K": [-0.15, -0.02, 0.15, null], "900 K": [-0.29, -0.1, 0.11, 0.49]}, "conductivity_mass_in_electron_masses": {"300 K": [0.38, 0.43, 0.77, null], "600 K": [0.53, 0.57, 0.8, null], "900 K": [0.68, 0.7, 0.84, 1.1]}, "seebeck_mass_in_electron_masses": {"300 K": [0.29, 0.27, 0.42, null], "600 K": [0.33, 0.34, 0.5, null], "900 K": [0.43, 0.45, 0.58, 0.92]}, "highest_power_factor_over_relaxation_time_1e10_W_per_m_K2_s": {"300 K": 2.4, "600 K": 8.5, "900 K": 17}, "doping_at_that_power_factor_per_cm3": {"300 K": 4e+20, "600 K": 5e+20, "900 K": 7e+20}, "seebeck_coefficient_at_that_power_factor_microvolt_per_K": {"300 K": 48, "600 K": 75, "900 K": 92}, "with_a_coefficient_of_at_least_100_microvolt_per_K": {"highest_power_factor_over_relaxation_time_1e10_W_per_m_K2_s": {"300 K": 1.4, "600 K": 7.2, "900 K": 17}, "doping_at_that_power_factor_per_cm3": {"300 K": 7e+18, "600 K": 2e+20, "900 K": 6e+20}, "seebeck_coefficient_at_that_power_factor_microvolt_per_K": {"300 K": 168, "600 K": 100, "900 K": 100}}, "gap_of_these_bands_eV": 0.79}, "structure": {"cell": {"a": 4.231, "c": 34.802}, "sites": [["Zn", "1a", 0, 0, 0], ["Zn", "1a", 0, 0, 0.193], ["Zn", "1a", 0, 0, 0.3863], ["Zn", "1a", 0, 0, 0.5911], ["Zn", "1a", 0, 0, 0.7955], ["Zn", "1b", "1/3", "2/3", 0.1024], ["Zn", "1b", "1/3", "2/3", 0.2957], ["Zn", "1b", "1/3", "2/3", 0.4888], ["Zn", "1b", "1/3", "2/3", 0.6933], ["Zn", "1b", "1/3", "2/3", 0.8978], ["Te", "1a", 0, 0, 0.0756], ["Te", "1a", 0, 0, 0.2689], ["Te", "1a", 0, 0, 0.4622], ["Te", "1a", 0, 0, 0.6666], ["Te", "1a", 0, 0, 0.8711], ["Te", "1b", "1/3", "2/3", 0.5644], ["Te", "1b", "1/3", "2/3", 0.7689], ["Te", "1b", "1/3", "2/3", 0.9733], ["Se", "1b", "1/3", "2/3", 0.1728], ["Se", "1b", "1/3", "2/3", 0.3661]], "relaxed_in": "r²SCAN+rVV10", "starting_structure": "a calculated one from the Alexandria database"}, "ground_state": {"method": "r²SCAN+rVV10", "program": "dft", "energy_above_hull_meV_per_atom": 23, "magnetic_order": "none"}, "notes_on_the_results": {"notes": ["The undoped crystal's own electrons and holes change the coefficient by 10 μV/K or more up to 10¹⁸ per cm³ at 900 K, and the second set's often at heavier doping and lower temperature too. Those values hang on the gap, and on giving electrons and holes the same relaxation time. r²SCAN usually makes a gap too narrow. HSE06 gives these bands a gap of 1.22 eV.", "The bands have a gap of 0.79 eV, against a gap of 1.06 eV without spin–orbit coupling.", "The sums count the calculated bands' states within 1.2 eV of the band edges, with BoltzTraP2's limit on the Fermi function's argument (fd._FD_XMAX) set to 60. For the second set, our script finds the mean squared velocity at each energy in bins of 0.005 meV, on up to eight randomly shifted k-meshes.", "BoltzTraP2 interpolated the bands from 209 k-points that symmetry leaves distinct, and misses further points near the edges by about 1 meV. The crystal's lattice planes lie up to 34.8 Å apart, so each k-point near a band edge was put on a line of 16 across the zone, at right angles to those planes. As a check, the sums were repeated with lines of half as many, and with a Fourier series that is smoother from one line to the next, each time with other random shifts. That changes the given tables of Seebeck coefficients and conductivities by 3% or less, with a coefficient's size taken as at least 86 μV/K and at most 500. Any that it changes by over 5%, or doesn't give, is null, as is an axis's coefficient wherever its conductivity is. So is any mass or power factor that rests on one, or itself changes by over 10%, or whose best doping isn't settled.", "The undoped values hang on the gap, and the coefficient above all on the assumption that electrons and holes have the same relaxation time. At 600 K they hold only for a perfect crystal, since a real one's defects can outnumber so few carriers. At 300 K so few carriers cross the gap that they aren't given.", "A Seebeck coefficient is also null where the Fermi level would lie over 0.5 eV beyond the gap, which wasn't calculated.", "The values without an axis are for grains of all orientations side by side. It can conduct under 5% as well along c as it does at best, so the coefficient there is of little use, and a few carriers of the other sign can set it.", "The highest power factor is sought among the dopings of 10¹⁷ to 10²¹ per cm³ that give the coefficient the carriers' own sign, and leave the Fermi level within 0.5 eV of the gap. At 300, 600 and 900 K its coefficient is under 100 μV/K in size, so the carriers' own conduction of heat would leave a poor thermoelectric.", "The remaining notes are on the crystal's structure and ground state.", "The ground state's band edges weren't searched for again with spin–orbit coupling, so its gap with that may be too wide."]}, "run_times": {"this_property": ["r²SCAN single point, 2 runs (20 atoms): 16 s (36 k-points) and 90 s (144 k-points) on 4 vCPUs (Intel Xeon).", "r²SCAN single point with band energies, 2 runs (20 atoms, 36 k-points): 18 s (bands at 6 k-points) and 75 s (bands at 26 k-points) on 4 vCPUs.", "r²SCAN+SOC single point with band energies, 3 runs (20 atoms, 36 k-points): from 2.1 min (bands at 19 k-points) to 8.5 min (bands at 86 k-points) on 16 vCPUs (Intel Xeon), summing to 17 min.", "r²SCAN+SOC single point with band energies (20 atoms, 36 k-points, bands at 34 k-points): 5 s on one H100 GPU.", "r²SCAN+SOC single point with band energies (20 atoms, 36 k-points, bands at 13 k-points): 1.7 min on 4 vCPUs (Intel Xeon 6975P-C).", "BoltzTraP2, band interpolation and Boltzmann transport, 3 runs (20 atoms, 38 bands): from 22 s (113 irreducible k-points) to 1.9 min (209 irreducible k-points) on 4 vCPUs (AMD EPYC), summing to 4.1 min.", "Together these used 5.2 vCPU-hours and 5 s of an H100."]}}